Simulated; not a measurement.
{"formula": "CaBi2O(BO3)2", "space_group": "Pnma", "property": "infrared spectrum", "method": {"name": "r²SCAN+rVV10, from the harmonic vibrations at Γ and the Born charges, with the response to a field in r²SCAN", "program": "dft", "known_error": "In our tests of r²SCAN on 200 measured infrared and Raman lines of 41 crystals, half of the frequencies were within 1.6% and nine in ten within 7%, soft ones worst, but no intensity was compared with a measurement."}, "notes": ["By symmetry, the optical modes are 19Ag + 17B1g + 19B2g + 17B3g, seen in Raman spectra alone; 18B1u + 16B2u + 18B3u, seen in infrared spectra alone; and 17Au, seen in neither.", "Only a few kinds of bond are examined in naming a mode's motion, so it may also stretch others.", "The lines are at their harmonic, transverse frequencies. Stability away from Γ wasn't calculated. Intensities are areas, averaged over directions and for a mole of the formula as it's written. A relative one has the largest as 100, and is null where symmetry forbids the line. Brackets give the direction of the field that is absorbed. Only the main shares of the kinetic energy are given.", "The values leave out spin–orbit coupling.", "The remaining notes are on the crystal's structure and ground state.", "Without spin–orbit coupling, a wide gap in r²SCAN+rVV10 of an oxide of Bi is typically within about 10% of the measured edge of absorption.", "With spin–orbit coupling a gap in r²SCAN+rVV10 is usually too narrow, so it needn't be nearer the real one than the gap without."], "caution": "The crystal's structure or ground state is in some doubt; see the notes after the results.", "structure": {"cell": {"a": 8.856, "b": 12.453, "c": 5.443}, "sites": [["Ca", "4c", 0.168, 0.25, 0.0462], ["Bi", "8d", 0.1711, 0.589, 0.0611], ["B", "8d", 0.017, 0.1191, 0.5106], ["O", "4c", 0.366, 0.25, 0.4682], ["O", "8d", 0.0933, 0.1094, 0.2952], ["O", "8d", 0.1028, 0.1212, 0.7259], ["O", "8d", 0.1366, 0.6219, 0.4636]], "relaxed_in": "r²SCAN+rVV10", "starting_structure": "a calculated one from the Materials Project"}, "values": {"infrared_active_lines": 52, "strongest_line_cm-1": 1352, "its_intensity_km_per_mol": 1957, "total_intensity_km_per_mol": 10430, "highest_polar_longitudinal_frequency_cm-1": 1443, "lines": [{"frequency_cm-1": 36, "symmetry": "Ag", "relative_intensity": null, "raman_active": true, "kinetic_energy": "Bi 69%, O 19%"}, {"frequency_cm-1": 58, "symmetry": "B2u (∥ b)", "relative_intensity": 0, "raman_active": false, "kinetic_energy": "Bi 91%"}, {"frequency_cm-1": 58, "symmetry": "B2g", "relative_intensity": null, "raman_active": true, "kinetic_energy": "Bi 67%, O 20%"}, {"frequency_cm-1": 59, "symmetry": "Au", "relative_intensity": null, "raman_active": false, "kinetic_energy": "Bi 92%"}, {"frequency_cm-1": 62, "symmetry": "B1g", "relative_intensity": null, "raman_active": true, "kinetic_energy": "Bi 92%"}, {"frequency_cm-1": 62, "symmetry": "B3g", "relative_intensity": null, "raman_active": true, "kinetic_energy": "Bi 92%"}, {"frequency_cm-1": 64, "symmetry": "B1g", "relative_intensity": null, "raman_active": true, "kinetic_energy": "Bi 87%"}, {"frequency_cm-1": 69, "symmetry": "Au", "relative_intensity": null, "raman_active": false, "kinetic_energy": "Bi 87%"}, {"frequency_cm-1": 70, "symmetry": "Ag", "relative_intensity": null, "raman_active": true, "kinetic_energy": "Bi 89%"}, {"frequency_cm-1": 84, "symmetry": "B1g", "relative_intensity": null, "raman_active": true, "kinetic_energy": "Bi 90%"}, {"frequency_cm-1": 87, "symmetry": "Au", "relative_intensity": null, "raman_active": false, "kinetic_energy": "Bi 77%, O 15%"}, {"frequency_cm-1": 88, "symmetry": "B3u (∥ a)", "relative_intensity": 2, "raman_active": false, "kinetic_energy": "Bi 78%"}, {"frequency_cm-1": 90, "symmetry": "B3g", "relative_intensity": null, "raman_active": true, "kinetic_energy": "Bi 88%"}, {"frequency_cm-1": 93, "symmetry": "B1u (∥ c)", "relative_intensity": 2, "raman_active": false, "kinetic_energy": "Bi 83%"}, {"frequency_cm-1": 94, "symmetry": "B2g", "relative_intensity": null, "raman_active": true, "kinetic_energy": "Bi 80%"}, {"frequency_cm-1": 97, "symmetry": "B3g", "relative_intensity": null, "raman_active": true, "kinetic_energy": "Bi 72%, O 19%"}, {"frequency_cm-1": 100, "symmetry": "B2u (∥ b)", "relative_intensity": 0, "raman_active": false, "kinetic_energy": "Bi 94%"}, {"frequency_cm-1": 103, "symmetry": "Ag", "relative_intensity": null, "raman_active": true, "kinetic_energy": "O 34%, Ca 32%, Bi 30%"}, {"frequency_cm-1": 111, "symmetry": "B3u (∥ a)", "relative_intensity": 0, "raman_active": false, "kinetic_energy": "Ca 36%, Bi 34%, O 28%"}, {"frequency_cm-1": 113, "symmetry": "B1g", "relative_intensity": null, "raman_active": true, "kinetic_energy": "O 87%"}, {"frequency_cm-1": 115, "symmetry": "B1u (∥ c)", "relative_intensity": 8, "raman_active": false, "kinetic_energy": "Bi 50%, O 35%"}, {"frequency_cm-1": 117, "symmetry": "B2u (∥ b)", "relative_intensity": 8, "raman_active": false, "kinetic_energy": "O 74%", "motion": "shifts BO₃ groups"}, {"frequency_cm-1": 123, "symmetry": "Ag", "relative_intensity": null, "raman_active": true, "kinetic_energy": "O 72%, Bi 20%"}, {"frequency_cm-1": 124, "symmetry": "B1u (∥ c)", "relative_intensity": 2, "raman_active": false, "kinetic_energy": "O 59%, Bi 31%"}, {"frequency_cm-1": 125, "symmetry": "Au", "relative_intensity": null, "raman_active": false, "kinetic_energy": "O 83%", "motion": "shifts BO₃ groups"}, {"frequency_cm-1": 132, "symmetry": "B2g", "relative_intensity": null, "raman_active": true, "kinetic_energy": "Bi 48%, O 41%"}, {"frequency_cm-1": 133, "symmetry": "B3u (∥ a)", "relative_intensity": 4, "raman_active": false, "kinetic_energy": "Bi 52%, O 33%"}, {"frequency_cm-1": 135, "symmetry": "B3g", "relative_intensity": null, "raman_active": true, "kinetic_energy": "O 88%"}, {"frequency_cm-1": 139, "symmetry": "Ag", "relative_intensity": null, "raman_active": true, "kinetic_energy": "Bi 48%, O 27%, Ca 24%"}, {"frequency_cm-1": 139, "symmetry": "B1u (∥ c)", "relative_intensity": 17, "raman_active": false, "kinetic_energy": "O 57%, Bi 25%"}, {"frequency_cm-1": 140, "symmetry": "B3u (∥ a)", "relative_intensity": 30, "raman_active": false, "kinetic_energy": "O 68%, Bi 18%"}, {"frequency_cm-1": 140, "symmetry": "B2g", "relative_intensity": null, "raman_active": true, "kinetic_energy": "O 63%, Bi 20%"}, {"frequency_cm-1": 142, "symmetry": "Au", "relative_intensity": null, "raman_active": false, "kinetic_energy": "O 69%, B 16%", "motion": "shifts BO₃ groups"}, {"frequency_cm-1": 153, "symmetry": "B2g", "relative_intensity": null, "raman_active": true, "kinetic_energy": "O 46%, Bi 39%"}, {"frequency_cm-1": 159, "symmetry": "B2u (∥ b)", "relative_intensity": 6, "raman_active": false, "kinetic_energy": "O 71%"}, {"frequency_cm-1": 176, "symmetry": "B3g", "relative_intensity": null, "raman_active": true, "kinetic_energy": "O 69%, Bi 18%"}, {"frequency_cm-1": 178, "symmetry": "Ag", "relative_intensity": null, "raman_active": true, "kinetic_energy": "O 45%, Ca 44%"}, {"frequency_cm-1": 180, "symmetry": "B1g", "relative_intensity": null, "raman_active": true, "kinetic_energy": "O 64%, Ca 17%"}, {"frequency_cm-1": 182, "symmetry": "B2u (∥ b)", "relative_intensity": 0, "raman_active": false, "kinetic_energy": "O 93%", "motion": "turns BO₃ groups"}, {"frequency_cm-1": 183, "symmetry": "B2g", "relative_intensity": null, "raman_active": true, "kinetic_energy": "Ca 57%, O 37%"}, {"frequency_cm-1": 184, "symmetry": "B1u (∥ c)", "relative_intensity": 10, "raman_active": false, "kinetic_energy": "Ca 69%, O 26%"}, {"frequency_cm-1": 186, "symmetry": "B3u (∥ a)", "relative_intensity": 0, "raman_active": false, "kinetic_energy": "Ca 53%, O 36%"}, {"frequency_cm-1": 190, "symmetry": "B3g", "relative_intensity": null, "raman_active": true, "kinetic_energy": "O 66%", "motion": "shifts BO₃ groups"}, {"frequency_cm-1": 195, "symmetry": "B1g", "relative_intensity": null, "raman_active": true, "kinetic_energy": "O 91%", "motion": "turns BO₃ groups"}, {"frequency_cm-1": 198, "symmetry": "Au", "relative_intensity": null, "raman_active": false, "kinetic_energy": "O 61%, Ca 30%"}, {"frequency_cm-1": 204, "symmetry": "B1g", "relative_intensity": null, "raman_active": true, "kinetic_energy": "O 82%", "motion": "turns BO₃ groups"}, {"frequency_cm-1": 209, "symmetry": "Ag", "relative_intensity": null, "raman_active": true, "kinetic_energy": "O 74%"}, {"frequency_cm-1": 211, "symmetry": "B3u (∥ a)", "relative_intensity": 18, "raman_active": false, "kinetic_energy": "O 77%"}, {"frequency_cm-1": 217, "symmetry": "B2g", "relative_intensity": null, "raman_active": true, "kinetic_energy": "O 58%, Ca 32%"}, {"frequency_cm-1": 218, "symmetry": "B1u (∥ c)", "relative_intensity": 0, "raman_active": false, "kinetic_energy": "O 48%, Ca 44%"}, {"frequency_cm-1": 227, "symmetry": "B3g", "relative_intensity": null, "raman_active": true, "kinetic_energy": "O 78%, Ca 19%", "motion": "turns BO₃ groups"}, {"frequency_cm-1": 233, "symmetry": "Ag", "relative_intensity": null, "raman_active": true, "kinetic_energy": "O 66%, Ca 22%"}, {"frequency_cm-1": 234, "symmetry": "Au", "relative_intensity": null, "raman_active": false, "kinetic_energy": "O 68%, Ca 29%", "motion": "turns BO₃ groups"}, {"frequency_cm-1": 235, "symmetry": "B1u (∥ c)", "relative_intensity": 0, "raman_active": false, "kinetic_energy": "O 79%"}, {"frequency_cm-1": 235, "symmetry": "B3u (∥ a)", "relative_intensity": 10, "raman_active": false, "kinetic_energy": "O 69%, Ca 17%"}, {"frequency_cm-1": 236, "symmetry": "B2u (∥ b)", "relative_intensity": 0, "raman_active": false, "kinetic_energy": "O 89%", "motion": "turns BO₃ groups"}, {"frequency_cm-1": 240, "symmetry": "B2g", "relative_intensity": null, "raman_active": true, "kinetic_energy": "O 77%"}, {"frequency_cm-1": 262, "symmetry": "B3u (∥ a)", "relative_intensity": 0, "raman_active": false, "kinetic_energy": "O 76%, Ca 17%"}, {"frequency_cm-1": 265, "symmetry": "Ag", "relative_intensity": null, "raman_active": true, "kinetic_energy": "O 80%, Ca 16%"}, {"frequency_cm-1": 265, "symmetry": "B2u (∥ b)", "relative_intensity": 9, "raman_active": false, "kinetic_energy": "Ca 59%, O 33%"}, {"frequency_cm-1": 268, "symmetry": "B1g", "relative_intensity": null, "raman_active": true, "kinetic_energy": "O 65%, Ca 18%", "motion": "shifts BO₃ groups"}, {"frequency_cm-1": 269, "symmetry": "B2g", "relative_intensity": null, "raman_active": true, "kinetic_energy": "O 69%, Ca 25%"}, {"frequency_cm-1": 270, "symmetry": "Ag", "relative_intensity": null, "raman_active": true, "kinetic_energy": "O 79%"}, {"frequency_cm-1": 272, "symmetry": "B3g", "relative_intensity": null, "raman_active": true, "kinetic_energy": "O 60%, Ca 32%"}, {"frequency_cm-1": 280, "symmetry": "B3u (∥ a)", "relative_intensity": 9, "raman_active": false, "kinetic_energy": "O 76%"}, {"frequency_cm-1": 280, "symmetry": "B1u (∥ c)", "relative_intensity": 0, "raman_active": false, "kinetic_energy": "O 82%"}, {"frequency_cm-1": 285, "symmetry": "B2g", "relative_intensity": null, "raman_active": true, "kinetic_energy": "O 77%"}, {"frequency_cm-1": 290, "symmetry": "B1u (∥ c)", "relative_intensity": 12, "raman_active": false, "kinetic_energy": "O 70%, Ca 21%"}, {"frequency_cm-1": 296, "symmetry": "B1g", "relative_intensity": null, "raman_active": true, "kinetic_energy": "O 76%", "motion": "turns BO₃ groups"}, {"frequency_cm-1": 297, "symmetry": "Au", "relative_intensity": null, "raman_active": false, "kinetic_energy": "O 70%, Ca 21%"}, {"frequency_cm-1": 303, "symmetry": "Au", "relative_intensity": null, "raman_active": false, "kinetic_energy": "O 83%"}, {"frequency_cm-1": 305, "symmetry": "B3g", "relative_intensity": null, "raman_active": true, "kinetic_energy": "O 73%"}, {"frequency_cm-1": 308, "symmetry": "B3u (∥ a)", "relative_intensity": 1, "raman_active": false, "kinetic_energy": "O 81%"}, {"frequency_cm-1": 309, "symmetry": "Ag", "relative_intensity": null, "raman_active": true, "kinetic_energy": "O 86%"}, {"frequency_cm-1": 310, "symmetry": "B2u (∥ b)", "relative_intensity": 0, "raman_active": false, "kinetic_energy": "O 89%", "motion": "turns BO₃ groups"}, {"frequency_cm-1": 312, "symmetry": "Ag", "relative_intensity": null, "raman_active": true, "kinetic_energy": "O 75%, Ca 16%"}, {"frequency_cm-1": 320, "symmetry": "B2g", "relative_intensity": null, "raman_active": true, "kinetic_energy": "O 78%"}, {"frequency_cm-1": 325, "symmetry": "B1u (∥ c)", "relative_intensity": 10, "raman_active": false, "kinetic_energy": "O 77%"}, {"frequency_cm-1": 325, "symmetry": "B2u (∥ b)", "relative_intensity": 7, "raman_active": false, "kinetic_energy": "O 67%, Ca 23%"}, {"frequency_cm-1": 334, "symmetry": "B3u (∥ a)", "relative_intensity": 8, "raman_active": false, "kinetic_energy": "O 85%", "motion": "turns BO₃ groups"}, {"frequency_cm-1": 336, "symmetry": "B2g", "relative_intensity": null, "raman_active": true, "kinetic_energy": "O 87%"}, {"frequency_cm-1": 339, "symmetry": "B1g", "relative_intensity": null, "raman_active": true, "kinetic_energy": "O 57%, Ca 29%"}, {"frequency_cm-1": 345, "symmetry": "Ag", "relative_intensity": null, "raman_active": true, "kinetic_energy": "O 77%", "motion": "shifts BO₃ groups"}, {"frequency_cm-1": 346, "symmetry": "B3u (∥ a)", "relative_intensity": 4, "raman_active": false, "kinetic_energy": "O 80%"}, {"frequency_cm-1": 348, "symmetry": "B1u (∥ c)", "relative_intensity": 3, "raman_active": false, "kinetic_energy": "O 90%"}, {"frequency_cm-1": 364, "symmetry": "B3g", "relative_intensity": null, "raman_active": true, "kinetic_energy": "O 75%", "motion": "shifts BO₃ groups"}, {"frequency_cm-1": 370, "symmetry": "Au", "relative_intensity": null, "raman_active": false, "kinetic_energy": "O 79%"}, {"frequency_cm-1": 374, "symmetry": "B2g", "relative_intensity": null, "raman_active": true, "kinetic_energy": "O 80%", "motion": "shifts BO₃ groups"}, {"frequency_cm-1": 380, "symmetry": "B1u (∥ c)", "relative_intensity": 0, "raman_active": false, "kinetic_energy": "O 85%", "motion": "shifts BO₃ groups"}, {"frequency_cm-1": 577, "symmetry": "B1g", "relative_intensity": null, "raman_active": true, "kinetic_energy": "O 93%", "motion": "bends BO₃ groups"}, {"frequency_cm-1": 581, "symmetry": "B2u (∥ b)", "relative_intensity": 1, "raman_active": false, "kinetic_energy": "O 91%", "motion": "bends BO₃ groups"}, {"frequency_cm-1": 582, "symmetry": "Ag", "relative_intensity": null, "raman_active": true, "kinetic_energy": "O 92%", "motion": "bends BO₃ groups"}, {"frequency_cm-1": 585, "symmetry": "B3g", "relative_intensity": null, "raman_active": true, "kinetic_energy": "O 90%", "motion": "bends BO₃ groups"}, {"frequency_cm-1": 586, "symmetry": "B3u (∥ a)", "relative_intensity": 1, "raman_active": false, "kinetic_energy": "O 92%", "motion": "bends BO₃ groups"}, {"frequency_cm-1": 590, "symmetry": "Au", "relative_intensity": null, "raman_active": false, "kinetic_energy": "O 89%", "motion": "bends BO₃ groups"}, {"frequency_cm-1": 591, "symmetry": "B2g", "relative_intensity": null, "raman_active": true, "kinetic_energy": "O 91%", "motion": "bends BO₃ groups"}, {"frequency_cm-1": 596, "symmetry": "B1u (∥ c)", "relative_intensity": 9, "raman_active": false, "kinetic_energy": "O 90%", "motion": "bends BO₃ groups"}, {"frequency_cm-1": 605, "symmetry": "B3g", "relative_intensity": null, "raman_active": true, "kinetic_energy": "O 94%", "motion": "stretches Bi–O"}, {"frequency_cm-1": 617, "symmetry": "Au", "relative_intensity": null, "raman_active": false, "kinetic_energy": "O 92%", "motion": "stretches Bi–O"}, {"frequency_cm-1": 621, "symmetry": "B1g", "relative_intensity": null, "raman_active": true, "kinetic_energy": "O 91%", "motion": "bends BO₃ groups"}, {"frequency_cm-1": 625, "symmetry": "Ag", "relative_intensity": null, "raman_active": true, "kinetic_energy": "O 91%", "motion": "bends BO₃ groups"}, {"frequency_cm-1": 626, "symmetry": "B2u (∥ b)", "relative_intensity": 6, "raman_active": false, "kinetic_energy": "O 92%", "motion": "bends BO₃ groups"}, {"frequency_cm-1": 632, "symmetry": "B3u (∥ a)", "relative_intensity": 14, "raman_active": false, "kinetic_energy": "O 91%", "motion": "bends BO₃ groups"}, {"frequency_cm-1": 641, "symmetry": "B2u (∥ b)", "relative_intensity": 52, "raman_active": false, "kinetic_energy": "O 96%", "motion": "stretches Bi–O"}, {"frequency_cm-1": 661, "symmetry": "B1u (∥ c)", "relative_intensity": 1, "raman_active": false, "kinetic_energy": "O 92%", "motion": "bends BO₃ groups"}, {"frequency_cm-1": 665, "symmetry": "B2g", "relative_intensity": null, "raman_active": true, "kinetic_energy": "O 92%", "motion": "bends BO₃ groups"}, {"frequency_cm-1": 673, "symmetry": "Au", "relative_intensity": null, "raman_active": false, "kinetic_energy": "O 91%", "motion": "bends BO₃ groups"}, {"frequency_cm-1": 678, "symmetry": "B3g", "relative_intensity": null, "raman_active": true, "kinetic_energy": "O 95%", "motion": "bends BO₃ groups"}, {"frequency_cm-1": 687, "symmetry": "B2u (∥ b)", "relative_intensity": 17, "raman_active": false, "kinetic_energy": "B 77%, O 23%", "motion": "bends BO₃ groups"}, {"frequency_cm-1": 687, "symmetry": "Au", "relative_intensity": null, "raman_active": false, "kinetic_energy": "B 71%, O 29%", "motion": "bends BO₃ groups"}, {"frequency_cm-1": 691, "symmetry": "B1g", "relative_intensity": null, "raman_active": true, "kinetic_energy": "O 67%, B 31%", "motion": "stretches Bi–O"}, {"frequency_cm-1": 718, "symmetry": "B1u (∥ c)", "relative_intensity": 0, "raman_active": false, "kinetic_energy": "B 74%, O 26%", "motion": "bends BO₃ groups"}, {"frequency_cm-1": 725, "symmetry": "B3g", "relative_intensity": null, "raman_active": true, "kinetic_energy": "B 78%, O 22%", "motion": "bends BO₃ groups"}, {"frequency_cm-1": 728, "symmetry": "B3u (∥ a)", "relative_intensity": 0, "raman_active": false, "kinetic_energy": "B 72%, O 27%", "motion": "bends BO₃ groups"}, {"frequency_cm-1": 748, "symmetry": "B2g", "relative_intensity": null, "raman_active": true, "kinetic_energy": "B 78%, O 22%", "motion": "bends BO₃ groups"}, {"frequency_cm-1": 750, "symmetry": "Ag", "relative_intensity": null, "raman_active": true, "kinetic_energy": "B 77%, O 23%", "motion": "bends BO₃ groups"}, {"frequency_cm-1": 755, "symmetry": "B1g", "relative_intensity": null, "raman_active": true, "kinetic_energy": "O 51%, B 46%", "motion": "bends BO₃ groups"}, {"frequency_cm-1": 922, "symmetry": "Au", "relative_intensity": null, "raman_active": false, "kinetic_energy": "O 99%", "motion": "stretches B–O symmetrically"}, {"frequency_cm-1": 925, "symmetry": "B1u (∥ c)", "relative_intensity": 1, "raman_active": false, "kinetic_energy": "O 99%", "motion": "stretches B–O symmetrically"}, {"frequency_cm-1": 927, "symmetry": "B3g", "relative_intensity": null, "raman_active": true, "kinetic_energy": "O 99%", "motion": "stretches B–O symmetrically"}, {"frequency_cm-1": 931, "symmetry": "B2g", "relative_intensity": null, "raman_active": true, "kinetic_energy": "O 99%", "motion": "stretches B–O symmetrically"}, {"frequency_cm-1": 944, "symmetry": "B2u (∥ b)", "relative_intensity": 0, "raman_active": false, "kinetic_energy": "O 99%", "motion": "stretches B–O symmetrically"}, {"frequency_cm-1": 947, "symmetry": "B1g", "relative_intensity": null, "raman_active": true, "kinetic_energy": "O 99%", "motion": "stretches B–O symmetrically"}, {"frequency_cm-1": 948, "symmetry": "B3u (∥ a)", "relative_intensity": 0, "raman_active": false, "kinetic_energy": "O 99%", "motion": "stretches B–O symmetrically"}, {"frequency_cm-1": 950, "symmetry": "Ag", "relative_intensity": null, "raman_active": true, "kinetic_energy": "O 99%", "motion": "stretches B–O symmetrically"}, {"frequency_cm-1": 1200, "symmetry": "B1g", "relative_intensity": null, "raman_active": true, "kinetic_energy": "B 73%, O 27%", "motion": "stretches B–O antisymmetrically"}, {"frequency_cm-1": 1207, "symmetry": "B2u (∥ b)", "relative_intensity": 0, "raman_active": false, "kinetic_energy": "B 73%, O 27%", "motion": "stretches B–O antisymmetrically"}, {"frequency_cm-1": 1208, "symmetry": "Ag", "relative_intensity": null, "raman_active": true, "kinetic_energy": "B 73%, O 27%", "motion": "stretches B–O antisymmetrically"}, {"frequency_cm-1": 1215, "symmetry": "B3u (∥ a)", "relative_intensity": 47, "raman_active": false, "kinetic_energy": "B 73%, O 26%", "motion": "stretches B–O antisymmetrically"}, {"frequency_cm-1": 1219, "symmetry": "B3g", "relative_intensity": null, "raman_active": true, "kinetic_energy": "B 70%, O 30%", "motion": "stretches B–O antisymmetrically"}, {"frequency_cm-1": 1231, "symmetry": "B2g", "relative_intensity": null, "raman_active": true, "kinetic_energy": "B 71%, O 29%", "motion": "stretches B–O antisymmetrically"}, {"frequency_cm-1": 1233, "symmetry": "Au", "relative_intensity": null, "raman_active": false, "kinetic_energy": "B 71%, O 29%", "motion": "stretches B–O antisymmetrically"}, {"frequency_cm-1": 1247, "symmetry": "B1u (∥ c)", "relative_intensity": 63, "raman_active": false, "kinetic_energy": "B 72%, O 28%", "motion": "stretches B–O antisymmetrically"}, {"frequency_cm-1": 1335, "symmetry": "B1g", "relative_intensity": null, "raman_active": true, "kinetic_energy": "B 75%, O 25%", "motion": "stretches B–O antisymmetrically"}, {"frequency_cm-1": 1341, "symmetry": "Ag", "relative_intensity": null, "raman_active": true, "kinetic_energy": "B 75%, O 24%", "motion": "stretches B–O antisymmetrically"}, {"frequency_cm-1": 1344, "symmetry": "B2u (∥ b)", "relative_intensity": 0, "raman_active": false, "kinetic_energy": "B 76%, O 24%", "motion": "stretches B–O antisymmetrically"}, {"frequency_cm-1": 1346, "symmetry": "B3g", "relative_intensity": null, "raman_active": true, "kinetic_energy": "B 75%, O 25%", "motion": "stretches B–O antisymmetrically"}, {"frequency_cm-1": 1352, "symmetry": "B3u (∥ a)", "relative_intensity": 100, "raman_active": false, "kinetic_energy": "B 76%, O 24%", "motion": "stretches B–O antisymmetrically"}, {"frequency_cm-1": 1370, "symmetry": "B2g", "relative_intensity": null, "raman_active": true, "kinetic_energy": "B 74%, O 26%", "motion": "stretches B–O antisymmetrically"}, {"frequency_cm-1": 1375, "symmetry": "Au", "relative_intensity": null, "raman_active": false, "kinetic_energy": "B 75%, O 25%", "motion": "stretches B–O antisymmetrically"}, {"frequency_cm-1": 1418, "symmetry": "B1u (∥ c)", "relative_intensity": 34, "raman_active": false, "kinetic_energy": "B 74%, O 26%", "motion": "stretches B–O antisymmetrically"}]}, "ground_state": {"method": "r²SCAN+rVV10", "program": "dft", "energy_above_hull_meV_per_atom": 0, "magnetic_order": "none"}, "notes_on_the_results": {"notes": ["The Born charges, as means over directions and each element's atoms, are 2.55 for Ca, 4.28 for Bi, 1.94 for B and −2.14 for O. A line's dipole needn't follow from the mean Born charges, since their principal values run from 0.56 to 3.17 for B and from −4.27 to −1.04 for O.", "The remaining notes are on the crystal's structure and ground state.", "The ground state's band edges weren't searched for again with spin–orbit coupling, so its gap with that may be too wide."]}, "run_times": {"this_property": ["r²SCAN+rVV10 finite-difference Γ-point phonons with their ground state (48 atoms, 24 k-points): 9.8 min on 16 vCPUs (Intel Xeon).", "r²SCAN DFPT permittivity and Born charges with their ground state (48 atoms, 24 k-points, further k-points of its own for the field's response): 2.5 min on 4 vCPUs (AMD EPYC 9R45).", "Together these used 2.8 vCPU-hours."]}}